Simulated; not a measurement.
{"formula": "VO3", "space_group": "C2/m", "property": "electronic permittivity and Born charges", "method": {"name": "HSE06 perturbation theory, with the ions held, on the structure from r²SCAN+rVV10, in its magnetic order and averaged over that order's domains", "program": "dft", "known_error": "In our tests of HSE06 on 15 magnetic insulators, beside four in which it gave no value or didn't finish, the electronic permittivity was typically 6% from the measured one, and no crystal's mean error was much over 10%, except in two compounds of Eu, whose values were 20 and 51% too high, but no tested crystal was made of layers or chains."}, "notes": ["The indices and the reflectance, at normal incidence, hold well below the gap and above the vibrations, and the polarisability is by Clausius and Mossotti's relation. A single permittivity is a mean over directions, and the single index and the reflectance follow from the mean electronic permittivity. The principal indices are listed lowest first, and the birefringence is their spread.", "Tensors have x along a and y in the plane of a and b, and a Born tensor is that of the atom at its site's listed position, with a row for each direction of the field. An element's sites are numbered in the structure's order.", "The structure's stability wasn't tested in HSE06.", "The remaining notes are on the crystal's structure and ground state.", "Where the moments lie on non-metals, the gap in r²SCAN+rVV10 can be far narrower than a hybrid functional's.", "r²SCAN+rVV10 can choose the wrong magnetic order, or give one to a crystal that really has none."], "caution": "Some of these results are doubtful; see the notes after them.", "values": {"electronic_permittivity": 3.69, "refractive_index": 1.92, "principal_refractive_indices": [1.619, 2.028, 2.081], "birefringence": 0.462, "reflectance_below_the_gap": 0.099, "electronic_polarisability_Å3_per_formula_unit": 6.14, "electronic_permittivity_tensor": [[4.33, 0, 0.05], [0, 4.11, 0], [0.05, 0, 2.62]], "born_charges_e": [{"site": "V1", "mean": 4.79, "tensor": [[5.87, 0, 0.75], [0, 6.02, 0], [0.12, 0, 2.49]]}, {"site": "V2", "mean": 4.74, "tensor": [[6.14, 0, -0.66], [0, 5.81, 0], [-0.13, 0, 2.26]]}, {"site": "O1", "mean": -0.77, "tensor": [[-0.44, 0, -0.01], [0, -0.57, 0], [0.12, 0, -1.29]]}, {"site": "O2", "mean": -2.72, "tensor": [[-6.11, 0, 0.07], [0, -1.03, 0], [0.02, 0, -1.0]]}, {"site": "O3", "mean": -0.72, "tensor": [[-0.45, 0, -0.04], [0, -0.47, 0], [-0.11, 0, -1.23]]}, {"site": "O4", "mean": -2.64, "tensor": [[-2.45, 0, 0.04], [0, -4.78, 0], [0.03, 0, -0.7]]}, {"site": "O5", "mean": -2.67, "tensor": [[-2.56, 0, -0.14], [0, -4.97, 0], [-0.04, 0, -0.47]]}, {"site": "O6", "mean": -0.02, "tensor": [[-0.01, 0, -0.01], [0, 0, 0], [-0.01, 0, -0.06]]}]}, "structure": {"cell": {"a": 11.617, "b": 3.59, "c": 10.472, "beta": 94.16}, "sites": [["V", "4i", 0.0751, 0, 0.1486], ["V", "4i", 0.2161, 0, 0.8491], ["O", "4i", 0.0728, 0, 0.2972], ["O", "4i", 0.0744, 0, 0.9096], ["O", "4i", 0.1948, 0, 0.7008], ["O", "4i", 0.2468, 0, 0.1103], ["O", "4i", 0.3879, 0, 0.8819], ["O", "4i", 0.4518, 0, 0.4746]], "relaxed_in": "r²SCAN+rVV10", "starting_structure": "a calculated one from the Alexandria database"}, "ground_state": {"method": "r²SCAN+rVV10", "program": "dft", "energy_above_hull_meV_per_atom": 48, "magnetic_order": "antiferromagnetic"}, "notes_on_the_results": {"notes": ["Light that passes straight through the layers has indices of 2.028 and 2.080, which differ by 0.053.", "Where the gap without exact exchange is narrow or closed, as it is here, HSE06's electronic permittivity can be far off.", "The remaining notes are on the crystal's structure and ground state.", "Learned potentials relaxed some other structures of this formula and put them higher, and DFT didn't calculate them, so one may still be lower."]}, "run_times": {"this_property": ["HSE06 single point (32 atoms, 18 k-points, spin-polarised): 92 s on 16 vCPUs (Intel Xeon).", "HSE06 DFPT permittivity and Born charges with their ground state (32 atoms, 18 k-points, further k-points of its own for the field's response, spin-polarised): 15 min on 32 vCPUs (AMD EPYC).", "Together these used 8.2 vCPU-hours."]}}